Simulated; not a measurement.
{"step": "CNH2* → CNH* + H*", "face": "Ru(0001)", "about": "Part of a network of reactions for the thermal atomic layer deposition of Ru on itself. The slab was cut from the crystal at rev-vdW-DF2's lattice (a = 2.711, c = 4.276 Å), and is 6.4 Å thick, with its lowest 50% of atoms held. In rev-vdW-DF2's tests of this slab with Cl, CO and an adatom, a finer k-mesh than the energies' moved an energy of adsorption by up to 0.01 eV (0.5%), a wider cell (where the site was the same) by 0.01 eV (0.6%), and more held layers by 0.07 eV (3.3%), where the percentages are of those energies' mean size.", "method": "Plane-wave PAW DFT in our DFT code. rev-vdW-DF2 made the structures and vibrations, from starts that learned potentials proposed, and r²SCAN+rVV10, optB88-vdW and RPBE are single points on those structures. optB88-vdW is close kin to rev-vdW-DF2, so their agreement shows little, and RPBE has no dispersion, so it binds large fragments too weakly. A star marks what is adsorbed. Each fragment is alone in its cell on a clean face, where a film that grows is crowded and rough. Energies are electronic, with no zero-point energy unless they say so. The slab is Ru64, with its lowest 32 atoms held, in a cell of 1.02 nm² by 22.5 Å, with a dipole correction. Its k-mesh is 2×2 shifted for structures and 3×3 shifted for energies, which are extrapolated from a Gaussian smearing of 0.2 eV. Each energy had a search for lower electronic states. rev-vdW-DF2's also tested for a magnet, and the other methods have spin only where it found one. Wavenumbers are with the slab held still, so by the reduced mass the stretch of a bond to one of its atoms is too low, by up to about half where that atom is much the lighter. Reactants and products are each at their lowest found, and apart, from runs that aren't among those timed here. Atoms count as bonded within 1.22 times the sum of their covalent radii plus 0.1 Å, and hollows of different stacking aren't told apart.", "search": "The learned potential PET-MAD began 18 scans and 40 guesses with the bonds half made, and refined the lowest, which it also tried at 24 other places. DFT tried 2 of the lowest paths, and a lower one may exist. Moves between sites and conformers are taken to be faster than the step. One calculator jumped between all these structures, which is the likely cause of any warning on its trajectory's energy.", "known_errors": ["Against 15 barriers of small molecules on Ru, Rh, Ir and NiAl, derived from measurements (three are those of functionals that match molecular beams, one of them RPBE), the mean absolute error was 0.41 eV (46% of the mean size) in rev-vdW-DF2, 0.50 (55%) in r²SCAN+rVV10, 0.35 (39%) in optB88-vdW and 0.16 (18%) in RPBE. On average rev-vdW-DF2 put the 7 from the gas 0.56 eV (77%) too low, the 5 splittings on the surface 0.29 eV (31%) too low and the 3 recombinations 0.28 eV (22%) too high. In rev-vdW-DF2, 29 differences between them of over 0.2 eV (0.87 on average) were 58% off, and 86% had the right sign. So rev-vdW-DF2 missed our pass mark (0.2 eV and 25%, with differences under 50% off and 85% right in sign). RPBE met it. Trends between faces are barely tested. No measured case had a halogen, a precursor or a large ligand, or was on Mo or a silicide.", "A random 162 steps were searched again on PET-MAD alone, about three times as hard and from another seed. In rev-vdW-DF2 its top was over 0.1 eV lower (about 14% of a typical barrier) in 24, and that much higher in 11. Only 10 of the lower ones were converged saddles that lead to the products, and those were at most 0.5 eV lower.", "As a test of the program alone, VASP made r²SCAN+rVV10 single points on the same structures for 1099 steps of smaller fragments without spin. Its barriers differed from our DFT code's by a mean 0.004 eV (0.6% of their mean size), and by at most 0.03."], "outcome": "The top is a saddle that was converged on DFT's forces, with a negative curvature along its mode. DFT relaxations from its two sides gave the structures before and after it. Those could stop at 0.05 eV/Å, so either may be a shelf and no true minimum.", "top_above_the_reactants_eV": {"rev-vdW-DF2": 1.2, "r²SCAN+rVV10": 1.25, "optB88-vdW": 1.23, "RPBE": 1.2, "range": "0.05 eV, 4% of their mean size (0.05 eV without RPBE)"}, "reaction_energy_eV": {"rev-vdW-DF2": 0.2, "r²SCAN+rVV10": 0.16, "optB88-vdW": 0.2, "RPBE": 0.2, "range": "0.04 eV, 21% of their mean size (0.04 eV without RPBE)", "signs": "agree"}, "rates": {"about": "By transition-state theory, at kT/h over the highest in free energy of the top and the two sides, with no tunnelling, diffusion or count of equivalent paths. Where two fragments meet, a constant is per site, and is to be multiplied by both coverages. The adsorbate's atoms vibrate harmonically on a rigid slab, with imaginary modes and those under 50 cm⁻¹ raised to that, which understates the entropy of what is loosely bound.", "°C": [200, 300, 400], "forward": {"rev-vdW-DF2_zero_point_change_to_the_top_eV": -0.23, "rev-vdW-DF2_prefactor_over_the_top_at_300_°C_per_s": "1.4e+13", "log10_rate_constant_per_s": {"rev-vdW-DF2": [2.7, 4.6, 6.0], "r²SCAN+rVV10": [2.2, 4.2, 5.6], "optB88-vdW": [2.4, 4.3, 5.7], "RPBE": [2.6, 4.6, 5.9], "range": [0.5, 0.4, 0.4], "range_without_RPBE": [0.5, 0.4, 0.4]}}, "backward": {"rev-vdW-DF2_zero_point_change_to_the_top_eV": -0.03, "rev-vdW-DF2_prefactor_over_the_top_at_300_°C_per_s": "9.5e+12", "log10_rate_constant_per_s": {"rev-vdW-DF2": [2.6, 4.5, 5.8], "r²SCAN+rVV10": [1.7, 3.7, 5.2], "optB88-vdW": [2.3, 4.2, 5.6], "RPBE": [2.6, 4.5, 5.8], "range": [0.9, 0.8, 0.6], "range_without_RPBE": [0.9, 0.8, 0.6]}}}, "in_rev-vdW-DF2": {"apart": {"CNH2*": "C to 3 Ru; N to 1 Ru", "CNH*": "C to 3 Ru; N to 1 Ru", "H*": "H to 3 Ru"}, "along_the_path": {"before": {"eV_against_the_top_on_the_structures_mesh": -1.19, "parting_N2–H3_Å": 1.02, "bonded": "C to 3 Ru; N to 1 Ru"}, "top": {"eV_against_the_top_on_the_structures_mesh": 0.0, "parting_N2–H3_Å": 1.5, "bonded": "C to 3 Ru; N to 1 Ru; H to 1 Ru"}, "after": {"eV_against_the_top_on_the_structures_mesh": -0.76, "parting_N2–H3_Å": 2.61, "bonded": "C to 3 Ru; N to 1 Ru; H to 2 Ru"}}, "at_the_top": {"bonds_to_the_slab_Å": {"C1–Ru(s)": [2.01, 2.02, 2.11], "N2–Ru(s)": [2.27], "H3–Ru(s)": [1.78]}, "own_bonds_Å": {"C1–N2": 1.34, "N2–H4": 1.03}, "bader_charge_e": -0.5, "bader_charges_e": {"C1": 0.04, "N2": -1.01, "H3": 0.09, "H4": 0.39}, "work_function_eV": {"clean": 5.3, "with_it": 5.08}, "d_band_centre_of_the_bonded_atoms_when_clean_eV": -1.46, "largest_move_of_a_slab_atom_Å": 0.12, "wavenumbers_cm-1": "1265i 159 250 338 413 461 528 730 1073 1253 1408 3283", "structure_Å": "C1 0.00 0.00 1.29; N2 -0.93 -0.37 2.19; H3 -2.27 -0.29 1.52; H4 -0.75 -1.25 2.69; Ru(s) -1.46 -0.88 0.05; Ru(s) -0.06 1.60 0.08; Ru(s) 1.35 -0.88 0.09"}}, "run_times": ["a search for a fragment's poses with the learned potential PET-MAD (68 atoms): 105 s on 16 vCPUs (AMD EPYC).", "a search for a step's saddles with the learned potential PET-MAD (68 atoms): 287 s on 16 vCPUs (AMD EPYC).", "rev-vdW-DF2 search for a saddle and its ends in our DFT code, with the learned potential PET-MAD choosing the steps (68 atoms): 319 s on 16 vCPUs (AMD EPYC).", "rev-vdW-DF2 relaxation of a slab in our DFT code (64 atoms): 29 s on 16 vCPUs (AMD EPYC).", "rev-vdW-DF2 single point on a slab in our DFT code, with a search for lower electronic states, 3 runs (64 to 68 atoms): 16 to 310 s each on 16 vCPUs (AMD EPYC).", "r²SCAN+rVV10 single point on a slab in our DFT code, with a search for lower electronic states, 2 runs (64 to 68 atoms): 111 to 130 s each on 16 vCPUs (AMD EPYC).", "optB88-vdW single point on a slab in our DFT code, with a search for lower electronic states, 2 runs (64 to 68 atoms): 32 to 40 s each on 16 vCPUs (AMD EPYC).", "RPBE single point on a slab in our DFT code, with a search for lower electronic states, 2 runs (64 to 68 atoms): 24 to 27 s each on 16 vCPUs (AMD EPYC).", "rev-vdW-DF2 force constants of an adsorbate by finite differences in our DFT code (68 atoms): 314 s on 16 vCPUs (AMD EPYC)."]}